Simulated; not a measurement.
{"formula": "Cu2InAlS4", "space_group": "I-42m", "property": "point defect", "of": {"defect": "In on Cu's site"}, "method": {"name": "r²SCAN supercell at one k-point, searched from several starting structures in PBEsol, corrected for its size, and set against HSE06's band edges", "program": "VASP 6.6.1, with our DFT code for the band edges and the permittivity, and pydefect 0.10.1 for the correction", "known_error": "This sort of defect wasn't checked systematically, but donors' levels deeper than 0.1 eV were 0.4 eV from measured ones on average, and anion vacancies' 0.6 eV; formation energies were 0.5 eV off for Schottky and Frenkel pairs, nearly all in halides, and a like calculation of neutral oxygen vacancies was 0.8 eV off."}, "notes": ["Charges from +2 to 0 were calculated, in a supercell of 48 atoms whose images lie 10.1 Å apart. There, at one mean-value k-point, away from Γ, VASP relaxed seven defect structures with PBEsol, and then, with r²SCAN, the best at each charge that the defect held. A relaxation stops, often at its first step in the second functional, once it is predicted to gain under 4 meV more in the first or 8 meV in the second, and that gain is counted. One that runs out of steps may have up to 50 meV left. The size correction (after Kumagai and Oba) uses a static permittivity of 8.7 to 9.8 by axis.", "Only the nearest neighbours are listed, so longer bonds may be left out.", "The remaining notes are on the crystal's structure and ground state.", "r²SCAN puts Cu's and Ag's filled d levels too high, so such a compound's gap is typically 0.6 to 1.1 eV too narrow, and can close."], "caution": "Some of these results are doubtful; see the notes after them.", "values": {"host_band_gap_eV": 1.76, "stable_charges": null, "transition_levels": [{"charges": "+2/+1", "above_valence_band_eV": null, "below_conduction_band_eV": null}, {"charges": "+1/0", "above_valence_band_eV": null, "below_conduction_band_eV": null}], "formation_energy_with_fermi_level_at_valence_band_top_eV": {"+2": -0.61, "+1": null, "0": 2.12}, "formation_energy_with_fermi_level_in_mid_gap_eV": null, "growth_for_these_energies": {"favours_the_defect": "most", "chemical_potentials_from_elements_at_0_K_eV": {"In": -0.25, "Cu": 0.0}, "in_equilibrium_with": ["solid CuAlS₂ from the Materials Project", "solid InS from the Materials Project"]}, "opposite_growth": {"chemical_potentials_from_elements_at_0_K_eV": {"In": -1.86, "Cu": -0.59}, "in_equilibrium_with": ["solid CuAlS₂ from the Materials Project", "solid Cu₂InS₃ from Alexandria"], "adds_to_formation_energy_eV": 1.02}, "unpaired_electrons": {"+2": 0, "+1": 1, "0": 0}}, "structure": {"cell": {"a": 5.416, "c": 10.739}, "sites": [["Cu", "4d", 0, 0.5, 0.25], ["In", "2a", 0, 0, 0], ["Al", "2b", 0, 0, 0.5], ["S", "8i", 0.2325, 0.2325, 0.3689]], "relaxed_in": "r²SCAN", "starting_structure": "a calculated one from the Alexandria database"}, "ground_state": {"method": "r²SCAN", "program": "our DFT code", "energy_above_hull_meV_per_atom": 4, "magnetic_order": "none"}, "notes_on_the_results": {"notes": ["Aligned by the mean electrostatic potential, HSE06's valence-band top lies 0.76 eV below r²SCAN's, and its conduction-band bottom 0.09 eV above r²SCAN's, whose gap is 0.91 eV with the supercell's settings. Unless it is said below, a deep level stays put while those edges move, so its depth changes by that edge's shift.", "The charges' crossing (+2/0) lies 1.37 eV above the valence-band top.", "At a charge of +2, it has 4 S at 2.48 Å, where Cu had 4 S at 2.31 Å. At a charge of 0, it has 4 S at 2.56 to 2.89 Å and 1 In at 2.84 Å, where Cu had 4 S at 2.31 Å, and lies 0.8 Å off the site. At a charge of +1 the defect has the localised electron. 36% of its orbital is on one In, with 45% in all on four S nearby. The In's 4 bonds to S, of 2.48 Å, lengthen by 0.15 Å.", "These energies put the crystal 4 meV per atom above its competing phases of other formulas, which is within the functional's error, so it is taken as level with them, which narrows the chemical potentials' range or fixes them.", "The following capture's numbers are only for information, and aren't settled, since the energy of one of its two charges isn't. At a charge of +1 the defect can capture a hole from the valence-band top, which frees 1.17 eV. The atoms then move, by 2.4 amu^½ Å in mass-weighted distance, and give 0.57 eV to phonons, so the emission peaks at 0.61 eV. Of that relaxation, 0.07 eV is the correction for the cell's size, mostly for the ions' polarisation beyond it. The motion and its forces are only those within the cell. By the forces that set off that motion, the phonons' mean energy is 33 meV, and so the Huang–Rhys factor is 17. That makes the band 0.32 eV wide at half its height in the cold, and 0.43 eV at 300 K. The two states' parabolas cross 0.16 eV up, which is the classical barrier to capture without light. Any error in HSE06's gap passes into these energies.", "No run was made at a negative charge, since the search stops where PBEsol shows no level of the defect's own for more electrons, so such a state isn't ruled out.", "At a charge of +1 the electron is loosely trapped. In our tests such ones came out up to 1.1 eV deeper than in HSE06, so that charge's energy and levels aren't settled. That charge may be the lowest in mid-gap, so the energy there isn't settled.", "These numbers aren't settled, and are only for information. The charges that came out stable are +2, +1 and 0. With the Fermi level at the valence-band top, the formation energy came out at 0.56 eV at a charge of +1. A localised carrier's energy is from an orbital of the distorted cell without it, and moves with its band edge from r²SCAN to HSE06. Counted from the valence-band top, the runs put the level (+2/+1) at 1.17 eV and the level (+1/0) at 1.56 eV. In mid-gap the formation energy came out at 1.14 eV.", "With the Fermi level less than 0.31 eV above the valence-band top its energy is below zero, so it would form until it had pushed the Fermi level back."]}, "run_times": {"this_property": ["Our DFT code, r²SCAN single point (8 atoms, 75 k-points): 8 s on 4 vCPUs (AMD EPYC).", "Our DFT code, HSE06 single point with band energies (8 atoms, 5×5×5 k-mesh, bands at 1 k-point): 44 s on 16 vCPUs (AMD EPYC).", "Our DFT code, r²SCAN single point with band energies (8 atoms, 147 k-points, bands at 4 k-points): 9 s on 4 vCPUs (AMD EPYC).", "Our DFT code, r²SCAN DFPT Γ-point phonons, permittivity and Born charges with their ground state (8 atoms, 147 k-points, 9×9×9 k-mesh for the density and further k-points of its own for the field's response): 49 s on 16 vCPUs (AMD EPYC).", "pydefect, finite-size charge corrections, 12 runs: 2 to 3 s each on 4 vCPUs (AMD EPYC), summing to 26 s.", "Its runs, timed or not, include those on the perfect crystal, and any on an element, but not those behind its hull of competing phases."]}}